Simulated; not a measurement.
{"formula": "Zr6AlTe2", "space_group": "P-62m", "property": "Raman spectrum", "method": {"name": "harmonic modes at Γ, from force constants by perturbation theory in r²SCAN", "program": "The DFT code, with our own scripts for the modes and their symmetries", "known_error": "In our tests on 8 metals, half of 23 measured Raman lines were met within 2.1%, but three were 13 to 15% off."}, "notes": ["Only a few kinds of bond are examined in naming a mode's motion, so it may also stretch others.", "The lines' areas aren't calculated.", "The k-points can move a metal's low modes far: in our tests a denser mesh raised one by half in one metal, and made a large imaginary one real in another.", "The values leave out spin–orbit coupling."], "caution": "Some of these results are doubtful; see the notes after them.", "values": {"lines_allowed_by_symmetry": 10, "strongest_line_cm-1": null, "strongest_line_percent_of_area": null, "strongest_line_efficiency_1e-9_per_cm_per_sr": null, "total_efficiency_1e-9_per_cm_per_sr": null, "lines": [{"frequency_cm-1": 66, "symmetry": "E′", "kinetic_energy_and_motion": "Zr 60%, Te 37%"}, {"frequency_cm-1": 103, "symmetry": "E′", "kinetic_energy_and_motion": "Zr 86%; stretches Zr–Te"}, {"frequency_cm-1": 123, "symmetry": "E′", "kinetic_energy_and_motion": "Zr 73%, Te 24%"}, {"frequency_cm-1": 133, "symmetry": "A1′", "kinetic_energy_and_motion": "Zr 100%"}, {"frequency_cm-1": 133, "symmetry": "E″", "kinetic_energy_and_motion": "Zr 100%; stretches Zr–Te"}, {"frequency_cm-1": 173, "symmetry": "E″", "kinetic_energy_and_motion": "Zr 100%"}, {"frequency_cm-1": 185, "symmetry": "E′", "kinetic_energy_and_motion": "Te 47%, Zr 44%; stretches Zr–Te"}, {"frequency_cm-1": 202, "symmetry": "E′", "kinetic_energy_and_motion": "Te 50%, Zr 49%; stretches Zr–Te"}, {"frequency_cm-1": 210, "symmetry": "A1′", "kinetic_energy_and_motion": "Zr 100%"}, {"frequency_cm-1": 312, "symmetry": "E′", "kinetic_energy_and_motion": "Al 76%, Zr 24%"}], "optical_modes_by_where_symmetry_allows_them": {"Raman": "2A1′ + 2E″", "infrared": "3A2″", "Raman and infrared": "6E′", "neither Raman nor infrared": "A1″ + 2A2′"}}, "structure": {"cell": {"a": 7.597, "c": 3.984}, "sites": [["Zr", "3f", 0.4066, 0, 0], ["Zr", "3g", 0.7559, 0, 0.5], ["Al", "1a", 0, 0, 0], ["Te", "2d", "1/3", "2/3", 0.5]], "relaxed_in": "r²SCAN", "starting_structure": "a calculated one from the Alexandria database"}, "ground_state": {"method": "r²SCAN", "program": "dft", "energy_above_hull_meV_per_atom": 5, "magnetic_order": "none"}, "notes_on_the_results": {"notes": ["In r²SCAN the crystal has no gap, so any laser would be in resonance.", "A separate calculation of its harmonic spectrum, by frozen waves, found no imaginary mode at its own wavevectors."]}, "run_times": {"this_property": ["r²SCAN DFPT Γ-point phonons with their ground state (9 atoms, 637 k-points): 7.5 min on 16 vCPUs (AMD EPYC)."]}}